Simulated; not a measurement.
{"material": "amorphous SiO₂/largely crystalline HfO₂ with an oxide layer of 50% Dy and 50% Y", "family": "dipole layers between amorphous silica and largely crystalline hafnia", "design": {"dopant": "Dy", "codopant": "Y", "share": 50}, "added_cations_1e14_per_cm2": {"Dy": 3.63, "Y": 3.63}, "method": "Learned potentials made this structure. NEP89 quenched the two films, and PET-MAD relaxed them, and then, with every mass set to 25 u, melted the middle of the stack at 5000 K, held it at 3200 K for 4.5 ps, cooled it to 1400 K in 9 ps and then to 100 K, and relaxed it. r²SCAN in our DFT code at 500 eV (PAW, Γ point, dipole correction) then relaxed it for up to 12 steps, towards 0.12 eV/Å. Atoms tagged 0 stayed where the potentials put them, and those tagged 2 moved as one body. The undoped stacks' and crystalline oxides' values were calculated beforehand in our DFT code, with the same PAW files. A threshold shift is the vacuum step of a blank, which is the same stack with a layer of HfO₂, less this stack's. The learned potential is poor for open 4f shells, so it melted Y in place of Dy, and only the DFT relaxation tells the two apart. There Dy is trivalent, with its 4f electrons held in the core, so their levels are left out of the gap.", "check_against_measurements": "This method missed its check: for six elements, differences between mean shifts were 0.32 V off, where 0.25 was allowed and predicting no change gives 0.44. That supports a large change's direction, and not its size. The other quantities are unchecked. Measured with Dy alone, in other stacks: about −0.25 V from a 1 nm cap, of which an unknown share reached the interface (Van Elshocht et al., Journal of Vacuum Science and Technology B 27, 209, 2009). Measured with Y alone, in other stacks: −0.14 V for 0.1 nm of its oxide, and −0.22 V for 0.7 nm (Zheng et al., IEEE Transactions on Electron Devices, 2022).", "limits": "There is no silicon channel, gate metal or fixed charge, and the layer was put at the interface by hand. The potentials have no explicit long-range electrostatics. PET-MAD's energies favour large dipoles more than r²SCAN's do, so it probably exaggerates differences between layers. The slab's free faces can set its gap. The melt's height is fixed by an assumed volume for each oxide, which the added thickness mostly repeats.", "note": "This is one small glass. Its step scatters from glass to glass by 0.6 to 1.2 V, depending on the layer, so only the mean of many is a prediction. A state's shares are as our DFT code divides it among the atoms, and another division would give other shares.", "caution": "Some of these results are doubtful; see the notes after them.", "zero_of_the_shifts": "The blank only adds HfO₂ to HfO₂, which should shift nothing, yet its vacuum step lies 0.26 ± 0.05 V from that of the stack with no layer, for an unknown cause. So the zero of these shifts is unsure by about that much, and those from the blank were mostly more negative than the measured ones.", "threshold_shift_of_all_cells_V": {"mean": -0.301, "standard_error": 0.07, "cells": 128, "mean_from_the_stack_with_no_layer": -0.036}, "r2SCAN": {"vacuum_step_hafnia_less_silica_eV": -0.431, "slab_gap_eV": 4.419, "highest_filled_state_shares": {"Si": 0.0, "O": 0.95, "Hf": 0.04, "Y": 0.0, "Dy": 0.0}, "lowest_empty_state_shares": {"Si": 0.11, "O": 0.63, "Hf": 0.15, "Y": 0.07, "Dy": 0.04}, "threshold_shift_V": -0.965, "largest_force_left_eV_per_angstrom": 0.1, "dopants": {"Dy": {"effective_coordination_number": 5.04, "oxygen_bond_angstrom": 2.217, "share_of_its_oxygens_on_Si": 0.17, "share_of_its_oxygens_on_Hf": 0.83}, "Y": {"effective_coordination_number": 5.2, "oxygen_bond_angstrom": 2.254, "share_of_its_oxygens_on_Si": 0.3, "share_of_its_oxygens_on_Hf": 0.7}}, "Si_O_Si_bridges": 44, "oxygens_on_one_Si": 8, "O_O_bonds": 0}, "structure_from_the_learned_potentials": {"cell_angstrom": [10.5, 10.5, 29.0], "elements": "Si O O Si O O O O O O O O O O Si O O O O Si O Si O Si O O O Si O O Si O Si Si O O O O O Si O O Si Si Si Si Si O O O O O O Si Si O O O Si Si Si Si O O O O O O Si Si O O O O Hf O O Hf Hf O O Hf O O O O O Hf Hf O O Hf Hf O O Hf O O O O O Hf O O O Hf Hf Hf O O Hf O O O Hf O O O O O O O O Hf O Hf Hf Hf Hf O O O O O O O O Hf Hf Hf Hf O O O Y O O Dy O O Y Dy Y O O O O Dy O Y Dy O O O", "tags": "10011111001101001000000010101101100110010001010000011001001111001111100122122122222111111222112121112121222112121222112211221121211122121222111111111111111111111111", "positions_angstrom": [[5.412, 5.196, 9.787], [6.033, 1.217, 6.199], [3.886, 8.082, 8.515], [3.05, 2.375, 14.012], [0.655, 2.422, 11.204], [0.107, 4.578, 12.64], [10.23, 0.709, 9.427], [6.825, 4.546, 10.182], [4.447, 2.524, 7.925], [1.002, 2.716, 5.162], [3.121, 3.251, 12.552], [6.842, 1.863, 9.96], [8.086, 0.843, 7.884], [1.599, 7.962, 9.717], [3.244, 1.565, 8.455], [6.092, 9.52, 7.731], [3.859, 6.23, 12.751], [9.304, 9.105, 7.933], [6.905, 5.936, 5.927], [1.547, 9.244, 5.766], [5.449, 5.414, 8.178], [9.769, 4.477, 8.394], [0.288, 3.91, 7.294], [2.596, 6.413, 5.889], [4.855, 1.662, 11.563], [10.462, 9.365, 5.486], [8.288, 9.69, 10.219], [6.982, 0.121, 6.901], [5.578, 8.038, 12.925], [4.296, 4.176, 10.397], [2.14, 1.703, 5.777], [8.693, 3.252, 11.343], [4.589, 7.362, 11.828], [4.805, 9.402, 8.702], [7.857, 9.764, 5.833], [8.684, 3.287, 8.747], [3.5, 8.578, 11.501], [8.753, 5.523, 7.704], [1.642, 5.239, 5.291], [3.77, 2.818, 11.128], [5.622, 3.816, 6.026], [9.032, 7.354, 5.87], [8.516, 5.862, 6.14], [8.373, 10.001, 11.835], [4.952, 2.414, 6.375], [0.326, 0.863, 10.942], [9.152, 8.893, 6.298], [4.192, 6.049, 5.869], [2.104, 0.169, 5.225], [2.278, 7.878, 5.184], [9.487, 4.816, 5.279], [2.91, 2.058, 9.954], [1.068, 7.919, 12.258], [5.515, 5.344, 6.542], [2.284, 7.912, 8.266], [5.414, 9.954, 10.141], [2.138, 6.531, 7.444], [2.01, 1.713, 7.413], [8.968, 10.365, 8.882], [1.863, 8.716, 11.153], [10.237, 3.775, 11.294], [7.732, 3.222, 10.037], [3.814, 0.082, 8.293], [1.738, 9.137, 7.369], [10.444, 4.708, 9.897], [9.678, 0.446, 12.01], [5.218, 6.654, 10.513], [6.235, 10.343, 14.853], [6.027, 0.794, 10.855], [0.465, 4.179, 5.704], [3.65, 2.209, 5.427], [8.648, 10.052, 16.059], [7.268, 10.067, 23.772], [2.02, 3.056, 23.789], [10.229, 6.526, 17.98], [2.02, 10.06, 23.777], [4.463, 6.553, 23.838], [2.147, 8.208, 19.58], [5.892, 3.056, 22.298], [9.707, 3.06, 23.835], [7.267, 3.063, 23.765], [0.647, 10.061, 22.305], [9.709, 6.563, 23.829], [1.82, 3.047, 14.85], [3.524, 8.375, 14.887], [5.996, 8.437, 18.25], [0.716, 1.24, 18.228], [7.609, 8.965, 14.795], [10.109, 2.94, 18.603], [2.019, 6.563, 23.788], [4.463, 3.05, 23.833], [0.649, 3.062, 22.314], [7.444, 4.593, 19.739], [1.155, 3.092, 20.063], [10.032, 4.81, 22.02], [2.414, 7.462, 16.318], [2.056, 8.308, 21.826], [3.436, 6.646, 20.058], [3.642, 4.31, 18.59], [6.729, 7.333, 15.453], [7.304, 8.31, 21.82], [5.022, 6.595, 14.566], [10.03, 8.312, 22.014], [6.556, 4.917, 17.952], [2.059, 4.813, 21.832], [8.562, 8.311, 23.402], [3.312, 1.303, 23.411], [7.343, 1.361, 19.624], [9.498, 6.03, 16.208], [7.306, 4.818, 21.816], [4.732, 10.076, 18.537], [4.462, 10.053, 23.836], [0.738, 6.64, 20.144], [9.709, 10.061, 23.828], [8.559, 1.311, 23.399], [7.302, 1.311, 21.814], [8.872, 7.849, 18.566], [3.446, 8.464, 17.917], [10.031, 1.314, 22.015], [4.776, 1.304, 22.014], [1.468, 6.184, 15.026], [6.158, 3.057, 20.169], [4.781, 4.807, 22.023], [3.311, 8.303, 23.411], [8.55, 3.287, 15.593], [7.345, 8.443, 19.703], [8.559, 4.81, 23.403], [2.065, 1.025, 19.696], [5.893, 10.056, 22.303], [0.845, 9.897, 20.076], [0.822, 8.401, 17.497], [1.558, 10.306, 11.05], [2.056, 1.315, 21.826], [4.779, 8.304, 22.02], [8.476, 10.159, 19.712], [7.269, 6.562, 23.782], [0.838, 3.855, 17.278], [0.65, 6.561, 22.311], [5.898, 6.557, 22.308], [3.314, 4.804, 23.416], [2.214, 5.056, 19.679], [8.418, 8.881, 12.972], [6.488, 6.503, 20.14], [4.064, 6.202, 16.305], [3.039, 3.032, 16.904], [6.003, 10.144, 20.189], [9.279, 4.93, 18.806], [9.84, 10.003, 18.02], [6.143, 0.977, 17.925], [1.822, 6.233, 17.987], [4.893, 6.384, 18.382], [1.686, 6.041, 12.951], [0.052, 4.24, 15.256], [4.249, 2.48, 15.119], [2.848, 0.84, 13.595], [3.347, 9.914, 20.007], [5.968, 4.96, 14.511], [7.464, 5.159, 16.016], [8.651, 1.648, 17.926], [4.388, 9.946, 13.693], [7.367, 1.446, 16.142], [8.683, 2.904, 20.09], [3.412, 1.233, 18.188], [6.945, 0.298, 12.091]]}, "structure_after_r2SCAN": {"cell_angstrom": [10.5, 10.5, 29.0], "elements": "Si O O Si O O O O O O O O O O Si O O O O Si O Si O Si O O O Si O O Si O Si Si O O O O O Si O O Si Si Si Si Si O O O O O O Si Si O O O Si Si Si Si O O O O O O Si Si O O O O Hf O O Hf Hf O O Hf O O O O O Hf Hf O O Hf Hf O O Hf O O O O O Hf O O O Hf Hf Hf O O Hf O O O Hf O O O O O O O O Hf O Hf Hf Hf Hf O O O O O O O O Hf Hf Hf Hf O O O Y O O Dy O O Y Dy Y O O O O Dy O Y Dy O O O", "tags": "10011111001101001000000010101101100110010001010000011001001111001111100122122122222111111222112121112121222112121222112211221121211122121222111111111111111111111111", "positions_angstrom": [[5.397, 5.166, 9.782], [6.033, 1.217, 6.199], [3.886, 8.082, 8.515], [2.682, 2.144, 13.775], [0.608, 2.318, 11.218], [-0.124, 4.435, 12.588], [10.158, 0.736, 9.428], [6.816, 4.523, 10.17], [4.447, 2.524, 7.925], [1.002, 2.716, 5.162], [2.99, 3.187, 12.481], [6.698, 1.851, 9.848], [8.086, 0.843, 7.884], [1.553, 7.807, 9.681], [3.244, 1.565, 8.455], [6.092, 9.52, 7.731], [3.618, 6.114, 12.595], [9.304, 9.105, 7.933], [6.905, 5.936, 5.927], [1.547, 9.244, 5.766], [5.449, 5.414, 8.178], [9.769, 4.477, 8.394], [0.288, 3.91, 7.294], [2.596, 6.413, 5.889], [4.819, 1.647, 11.575], [10.462, 9.365, 5.486], [8.234, 9.649, 10.158], [6.982, 0.121, 6.901], [5.355, 7.899, 12.971], [4.279, 4.145, 10.374], [2.14, 1.703, 5.777], [8.613, 3.048, 11.24], [4.436, 7.273, 11.795], [4.805, 9.402, 8.702], [7.857, 9.764, 5.833], [8.639, 3.294, 8.675], [3.376, 8.508, 11.471], [8.753, 5.523, 7.704], [1.642, 5.239, 5.291], [3.742, 2.79, 11.106], [5.622, 3.816, 6.026], [9.032, 7.354, 5.87], [8.516, 5.862, 6.14], [8.333, 9.91, 11.775], [4.952, 2.414, 6.375], [0.304, 0.76, 10.928], [9.152, 8.893, 6.298], [4.192, 6.049, 5.869], [2.104, 0.169, 5.225], [2.278, 7.878, 5.184], [9.487, 4.816, 5.279], [2.876, 2.043, 9.938], [0.882, 7.918, 12.171], [5.515, 5.344, 6.542], [2.284, 7.912, 8.266], [5.383, 9.926, 10.167], [2.138, 6.531, 7.444], [2.01, 1.713, 7.413], [8.941, 10.358, 8.872], [1.751, 8.639, 11.077], [10.131, 3.614, 11.237], [7.656, 3.16, 9.939], [3.814, 0.082, 8.293], [1.738, 9.137, 7.369], [10.414, 4.623, 9.909], [9.716, 0.227, 12.008], [5.176, 6.617, 10.514], [5.749, 10.078, 14.586], [5.994, 0.79, 10.859], [0.465, 4.179, 5.704], [3.65, 2.209, 5.427], [8.089, 9.722, 15.738], [6.592, 9.66, 23.451], [1.344, 2.649, 23.468], [9.667, 6.194, 17.73], [1.344, 9.653, 23.456], [3.788, 6.146, 23.517], [1.526, 7.833, 19.323], [5.216, 2.649, 21.976], [9.032, 2.653, 23.514], [6.592, 2.656, 23.444], [-0.029, 9.654, 21.984], [9.033, 6.156, 23.508], [1.532, 2.878, 14.651], [3.018, 8.153, 14.74], [5.373, 8.058, 17.952], [0.077, 0.856, 17.88], [7.071, 8.646, 14.456], [9.456, 2.567, 18.178], [1.344, 6.156, 23.466], [3.788, 2.644, 23.512], [-0.026, 2.655, 21.993], [6.795, 4.18, 19.425], [0.461, 2.696, 19.737], [9.357, 4.404, 21.699], [1.866, 7.176, 16.098], [1.38, 7.901, 21.504], [2.753, 6.238, 19.812], [3.067, 3.929, 18.383], [6.351, 7.015, 15.33], [6.628, 7.903, 21.499], [4.653, 6.293, 14.498], [9.355, 7.905, 21.693], [5.858, 4.488, 17.677], [1.383, 4.406, 21.511], [7.886, 7.904, 23.081], [2.636, 0.896, 23.089], [6.726, 0.962, 19.316], [9.097, 5.742, 15.89], [6.63, 4.411, 21.495], [4.114, 9.704, 18.268], [3.787, 9.646, 23.515], [0.051, 6.212, 19.804], [9.033, 9.654, 23.507], [7.883, 0.904, 23.078], [6.627, 0.904, 21.493], [8.242, 7.467, 18.238], [2.858, 8.086, 17.702], [9.356, 0.907, 21.694], [4.1, 0.897, 21.693], [1.023, 5.926, 14.754], [5.522, 2.643, 19.842], [4.106, 4.4, 21.702], [2.636, 7.896, 23.09], [8.204, 2.971, 15.544], [6.72, 8.047, 19.389], [7.884, 4.404, 23.081], [1.384, 0.641, 19.382], [5.218, 9.65, 21.982], [0.182, 9.51, 19.762], [0.241, 8.054, 17.246], [1.528, 10.206, 10.806], [1.38, 0.909, 21.505], [4.104, 7.898, 21.699], [7.838, 9.753, 19.424], [6.593, 6.155, 23.46], [0.409, 3.521, 17.086], [-0.026, 6.154, 21.99], [5.222, 6.15, 21.987], [2.639, 4.397, 23.095], [1.548, 4.629, 19.357], [8.181, 8.686, 12.78], [5.859, 6.105, 19.824], [3.517, 5.89, 16.076], [2.608, 2.665, 16.689], [5.364, 9.758, 19.878], [8.54, 4.554, 18.293], [9.199, 9.622, 17.725], [5.528, 0.589, 17.604], [1.272, 5.9, 17.696], [4.247, 5.993, 18.18], [1.414, 5.959, 12.748], [-0.33, 3.997, 15.008], [3.848, 1.868, 14.901], [2.308, 0.707, 13.171], [2.695, 9.553, 19.725], [5.542, 4.638, 14.437], [7.085, 4.828, 15.946], [8.027, 1.192, 17.643], [3.822, 9.811, 13.676], [6.805, 1.115, 15.853], [8.078, 2.538, 19.725], [2.784, 0.853, 17.912], [7.022, 0.38, 12.033]]}, "notes_on_the_results": {"known_limit": "Where our DFT code holds a lanthanide's 4f shell in the core, it uses pslibrary's PAW files with an added f projector. That projector was set by agreement with VASP, so a repeat in VASP isn't wholly independent. "}, "run_times": ["melt and quench of 2 cells with the learned potential PET-MAD, 64 runs (164 atoms): 2,441 to 5,552 s each on 4 vCPUs (AMD EPYC, Intel Xeon).", "r²SCAN relaxation in our DFT code, 128 runs (164 atoms): 108 to 2,228 s each on 16 vCPUs (AMD EPYC, Intel Xeon).", "HSE06 single point in our DFT code, 4 runs (164 atoms): 458 to 1,429 s each on 16 vCPUs (AMD EPYC, Intel Xeon)."]}